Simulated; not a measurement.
{"material": "TiIr₃ on InP(110)", "family": "metallic compounds on III–V and II–VI semiconductors", "design": {"semiconductor": "InP", "face": "(110)", "contact": "TiIr3"}, "name": "TiIr₃ on InP(110)", "semiconductor": "InP", "semiconductor_face": "(110)", "contact": "TiIr3", "contact_structure": "relaxed from COD 1523588", "contact_space_group": "Pm-3m", "spin": "none, so any magnetic order is left out", "terminating_element": null, "segregated_element": null, "method": "Periodic cells of alternating semiconductor and contact, each with two interfaces and its own orientation of the contact, which takes the strain. The learned potential PET-MAD chose each cell's endings and arrangement. Our DFT code then relaxed all but the semiconductor's middle in r²SCAN (PAW, 480 eV). A barrier joins r²SCAN's Fermi level to the bulk's HSE06 band edges through the electrostatic potential in that middle, with spin–orbit coupling in the valence edge. It and the interface energy are means of the cell's two interfaces. The interface energy is against the bulk semiconductor and the strained contact, whose strain energy is the learned potential's, at the chemical potentials given, which are in the middle of any range that is left free, and against the pure element for any added atoms. That with no reservoir has each cell at the potentials that favour it least, of those that the two crystals allow. A relaxation has settled once its forces are under 0.12 eV/Å and the next step promises under 0.03 eV, or once they are under 0.35 eV/Å and two steps have gained under 0.03 eV.", "check_against_measurements": {"summary": "This method failed its comparison with measurements on such contacts. Against 47 published barriers of cleanly laid contacts on III–V crystals, nearly all pure metals and two on an antimony-covered face, it was 0.30 eV off (root mean square), and 0.19 eV too low on average. The difference between two contacts on one crystal was 0.22 eV off, which is worse than the 0.17 eV of predicting none, though the difference between two semiconductors under one metal did beat that. These compounds, the ordered alloys and interface energies are unchecked. So these values are this method's, and aren't known to be a real contact's.", "properties": {}}, "notes": ["with one cell, the barrier is that of the arrangement found, and another search could give a different one", "every interface is clean and at 0 K; the search lets the outer 3 to 4 Å of each crystal mix, which for a reactive metal can take up most or all of the contact, as that may be only 11 Å thick", "the search is short and can miss the lowest arrangement, and the barriers have no image lowering or band bending", "the k-mesh is shifted to leave out the zone's centre, so states at a band's very edge aren't sampled; a negative barrier means that the Fermi level lies in the band, and its size is rough", "VASP supplied the band edges' small steps from the k-mesh to the true extrema, and the spin–orbit shift"], "electron_barrier_eV": 0.49, "hole_barrier_eV": 0.85, "hse06_band_gap_eV": 1.34, "interface_energy_J_per_m2": 0.81, "interface_energy_with_no_reservoir_J_per_m2": 1.06, "values_are": "means over the cells", "cells_without_a_result": 0, "barrier_standard_error_eV": 0.14, "barrier_standard_error_is": "from the 0.14 eV by which such a contact's cells usually scatter", "chemical_potentials_against_the_elements_eV": {"In": -0.38, "P": -0.38, "Ti": -1.57, "Ir": -0.52}, "cells": [{"contact_face": "(210)", "contact_strains_percent": [2.2, -3.0], "area_angstrom2": 98.6, "formula": "In52Ir66P52Ti24", "electron_barrier_eV": 0.49, "hole_barrier_eV": 0.85, "interface_energy_J_per_m2": 0.81, "k_mesh": [4, 2, 1], "largest_force_eV_per_angstrom": 0.144, "relaxation_settled": true, "thickest_mixed_layer_angstrom": 1.3, "contact_atoms": 90, "contact_atoms_over_3.6_angstrom_from_the_semiconductors": 46, "structure_from_the_learned_potential": {"lattice_angstrom": [[8.349, 0.0, 0.0], [0.0, 11.807, 0.0], [1.89, -5.465, 39.887]], "species": ["Ti", "Ti", "Ti", "Ir", "Ir", "Ir", "Ir", "Ir", "Ir", "Ir", "Ir", "Ir", "Ti", "Ti", "Ti", "Ir", "Ir", "Ir", "P", "P", "Ir", "Ir", "Ir", "Ir", "Ti", "Ti", "P", "P", "In", "In", "In", "In", "In", "P", "P", "In", "P", "P", "In", "In", "P", "In", "In", "P", "In", "P", "P", "In", "In", "In", "In", "In", "P", "P", "P", "P", "In", "In", "In", "In", "P", "P", "P", "P", "In", "In", "In", "In", "P", "P", "P", "P", "In", "In", "In", "In", "P", "P", "P", "P", "In", "In", "In", "In", "P", "P", "P", "P", "In", "In", "In", "In", "P", "P", "P", "P", "P", "P", "In", "In", "P", "P", "In", "In", "In", "In", "In", "P", "P", "In", "P", "P", "P", "P", "P", "In", "In", "P", "In", "In", "In", "In", "In", "In", "Ir", "Ti", "P", "Ir", "Ir", "P", "Ir", "Ir", "P", "P", "Ir", "Ir", "Ir", "Ti", "Ti", "Ti", "Ir", "Ir", "Ir", "Ir", "Ir", "Ir", "Ir", "Ir", "Ir", "Ti", "Ti", "Ti", "Ir", "Ir", "Ir", "Ir", "Ir", "Ir", "Ti", "Ti", "Ti", "Ir", "Ir", "Ir", "Ir", "Ir", "Ir", "Ir", "Ir", "Ir", "Ti", "Ti", "Ti", "Ir", "Ir", "Ir", "Ir", "Ir", "Ir", "Ir", "Ir", "Ir", "Ti", "Ti", "Ti", "Ir", "Ir", "Ir", "Ir", "Ir", "Ir", "Ir", "Ir", "Ir"], "cartesian_positions_angstrom": [[7.063, 2.938, -15.732], [7.008, 6.873, -15.577], [7.008, 10.761, -15.556], [2.833, 4.879, -15.545], [2.84, 0.956, -15.55], [2.854, 8.824, -15.556], [5.377, 4.839, -14.729], [5.412, 1.025, -14.738], [1.175, 2.882, -14.661], [1.154, 10.831, -14.671], [5.369, 8.8, -14.66], [1.163, 6.824, -14.598], [3.69, 10.854, -14.048], [3.719, 6.811, -13.984], [3.723, 2.908, -13.975], [7.863, 4.805, -13.774], [7.849, 0.983, -13.673], [7.901, 8.888, -13.629], [1.896, 8.836, -13.366], [6.225, 3.005, -13.264], [6.21, 6.744, -12.967], [2.127, 4.775, -12.953], [6.063, 10.846, -12.955], [2.048, 0.948, -12.932], [0.352, 10.927, -12.153], [0.252, 3.049, -12.122], [6.183, 8.774, -12.023], [2.69, 2.785, -11.676], [0.419, 6.494, -11.601], [4.37, 5.414, -11.558], [3.77, 11.491, -11.305], [6.46, 1.006, -11.182], [1.714, 8.498, -9.641], [0.002, 10.52, -9.603], [0.05, 4.499, -9.562], [6.225, 9.053, -9.429], [3.879, 10.091, -9.244], [4.387, 4.504, -9.198], [6.406, 2.963, -9.187], [2.206, 3.18, -9.178], [6.323, 7.471, -7.378], [0.032, 11.763, -7.351], [8.336, 5.872, -7.335], [2.037, 7.374, -7.313], [4.116, 11.76, -7.31], [2.086, 1.482, -7.312], [6.259, 1.377, -7.223], [4.214, 6.053, -7.219], [2.087, 2.952, -5.218], [2.087, 8.855, -5.218], [6.262, 2.952, -5.218], [6.262, 8.855, -5.218], [0.0, 10.331, -5.218], [0.0, 4.428, -5.218], [4.174, 10.331, -5.218], [4.174, 4.428, -5.218], [4.174, 5.904, -3.131], [4.174, 0.0, -3.131], [0.0, 5.904, -3.131], [0.0, 0.0, -3.131], [2.087, 1.476, -3.131], [2.087, 7.38, -3.131], [6.262, 1.476, -3.131], [6.262, 7.38, -3.131], [6.262, 8.855, -1.044], [6.262, 2.952, -1.044], [2.087, 8.855, -1.044], [2.087, 2.952, -1.044], [4.174, 4.428, -1.044], [4.174, 10.331, -1.044], [0.0, 4.428, -1.044], [0.0, 10.331, -1.044], [0.0, 0.0, 1.044], [0.0, 5.904, 1.044], [4.174, 0.0, 1.044], [4.174, 5.904, 1.044], [6.262, 7.38, 1.044], [6.262, 1.476, 1.044], [2.087, 7.38, 1.044], [2.087, 1.476, 1.044], [2.087, 2.952, 3.131], [2.087, 8.855, 3.131], [6.262, 2.952, 3.131], [6.262, 8.855, 3.131], [0.0, 10.331, 3.131], [0.0, 4.428, 3.131], [4.174, 10.331, 3.131], [4.174, 4.428, 3.131], [4.174, 5.904, 5.218], [4.174, 0.0, 5.218], [0.0, 5.904, 5.218], [0.0, 0.0, 5.218], [2.087, 1.476, 5.218], [2.087, 7.38, 5.218], [6.262, 1.476, 5.218], [6.262, 7.38, 5.218], [8.335, 10.302, 7.249], [8.346, 4.38, 7.254], [2.112, 2.948, 7.304], [6.244, 8.844, 7.313], [4.176, 4.443, 7.312], [4.17, 10.322, 7.313], [6.234, 2.916, 7.347], [2.081, 8.844, 7.355], [0.045, 5.949, 9.242], [0.047, 11.793, 9.288], [4.104, 5.986, 9.36], [6.263, 7.358, 9.379], [2.102, 1.473, 9.386], [4.131, 11.733, 9.439], [6.25, 1.426, 9.486], [2.057, 7.486, 9.544], [0.093, 4.475, 11.284], [0.052, 10.294, 11.318], [4.034, 4.434, 11.368], [6.251, 3.202, 11.377], [6.37, 8.717, 11.541], [4.158, 10.113, 11.559], [2.049, 2.787, 11.606], [1.941, 8.623, 11.988], [0.035, 0.378, 12.956], [4.371, 0.467, 12.98], [0.018, 6.284, 13.093], [3.934, 5.786, 13.526], [2.165, 1.558, 13.969], [4.182, 9.116, 14.059], [6.406, 3.326, 14.134], [6.584, 8.129, 14.143], [2.044, 7.432, 14.561], [6.505, 10.393, 14.625], [6.409, 1.132, 14.625], [6.37, 5.448, 14.846], [2.3, 11.274, 15.199], [2.294, 3.404, 15.276], [4.599, 3.305, 15.572], [4.598, 11.168, 15.667], [4.624, 7.295, 15.712], [0.333, 9.132, 15.71], [0.387, 1.394, 15.848], [0.444, 5.413, 15.848], [7.148, 3.318, 16.471], [2.956, 5.367, 16.465], [2.916, 9.228, 16.484], [2.992, 1.384, 16.622], [7.14, 11.239, 16.639], [7.095, 7.274, 16.646], [1.295, 7.312, 17.319], [1.269, 11.219, 17.374], [1.267, 3.358, 17.412], [5.472, 1.416, 17.422], [5.436, 9.244, 17.434], [5.443, 5.254, 17.437], [7.99, 9.262, 18.277], [7.992, 1.411, 18.327], [7.98, 5.301, 18.289], [3.794, 7.29, 18.265], [3.797, 11.208, 18.275], [3.79, 3.364, 18.286], [2.158, 9.266, 19.154], [2.146, 1.374, 19.181], [2.16, 5.332, 19.137], [6.314, 7.28, 19.167], [6.313, 11.233, 19.155], [6.324, 3.356, 19.128], [4.658, 9.253, 19.991], [4.659, 1.391, 19.99], [4.659, 5.328, 19.998], [0.499, 7.279, 19.981], [0.486, 11.23, 20.008], [0.483, 3.362, 20.045], [7.174, 9.257, 20.85], [7.173, 1.385, 20.871], [7.183, 5.331, 20.866], [3.0, 7.284, 20.882], [3.006, 11.228, 20.879], [3.007, 3.357, 20.885], [1.358, 9.262, 21.699], [1.351, 1.39, 21.758], [1.349, 5.319, 21.756], [5.514, 7.282, 21.744], [5.515, 11.232, 21.735], [5.537, 3.354, 21.72], [3.852, 9.258, 22.574], [3.851, 1.389, 22.609], [3.861, 5.326, 22.556], [8.046, 7.291, 22.572], [8.043, 11.236, 22.589], [8.041, 3.346, 22.636], [6.379, 9.263, 23.414], [6.382, 1.386, 23.466], [6.4, 5.329, 23.454], [2.199, 7.284, 23.493], [2.219, 11.231, 23.482], [2.22, 3.354, 23.497]]}, "structure_relaxed_in_r2scan": {"lattice_angstrom": [[8.349, 0.0, 0.0], [0.0, 11.807, 0.0], [1.895, -5.405, 39.928]], "species": ["Ti", "Ti", "Ti", "Ir", "Ir", "Ir", "Ir", "Ir", "Ir", "Ir", "Ir", "Ir", "Ti", "Ti", "Ti", "Ir", "Ir", "Ir", "P", "P", "Ir", "Ir", "Ir", "Ir", "Ti", "Ti", "P", "P", "In", "In", "In", "In", "In", "P", "P", "In", "P", "P", "In", "In", "P", "In", "In", "P", "In", "P", "P", "In", "In", "In", "In", "In", "P", "P", "P", "P", "In", "In", "In", "In", "P", "P", "P", "P", "In", "In", "In", "In", "P", "P", "P", "P", "In", "In", "In", "In", "P", "P", "P", "P", "In", "In", "In", "In", "P", "P", "P", "P", "In", "In", "In", "In", "P", "P", "P", "P", "P", "P", "In", "In", "P", "P", "In", "In", "In", "In", "In", "P", "P", "In", "P", "P", "P", "P", "P", "In", "In", "P", "In", "In", "In", "In", "In", "In", "Ir", "Ti", "P", "Ir", "Ir", "P", "Ir", "Ir", "P", "P", "Ir", "Ir", "Ir", "Ti", "Ti", "Ti", "Ir", "Ir", "Ir", "Ir", "Ir", "Ir", "Ir", "Ir", "Ir", "Ti", "Ti", "Ti", "Ir", "Ir", "Ir", "Ir", "Ir", "Ir", "Ti", "Ti", "Ti", "Ir", "Ir", "Ir", "Ir", "Ir", "Ir", "Ir", "Ir", "Ir", "Ti", "Ti", "Ti", "Ir", "Ir", "Ir", "Ir", "Ir", "Ir", "Ir", "Ir", "Ir", "Ti", "Ti", "Ti", "Ir", "Ir", "Ir", "Ir", "Ir", "Ir", "Ir", "Ir", "Ir"], "cartesian_positions_angstrom": [[7.043, 2.9, -15.765], [6.983, 6.851, -15.67], [6.978, 10.742, -15.587], [2.836, 4.837, -15.554], [2.835, 0.943, -15.558], [2.835, 8.808, -15.573], [5.381, 4.779, -14.754], [5.389, 0.984, -14.75], [1.137, 2.861, -14.691], [1.134, 10.784, -14.718], [5.349, 8.771, -14.733], [1.148, 6.81, -14.679], [3.676, 10.818, -14.062], [3.694, 6.781, -14.019], [3.686, 2.892, -14.001], [7.839, 4.888, -13.81], [7.841, 0.891, -13.671], [7.853, 8.838, -13.756], [1.833, 8.788, -13.419], [6.151, 2.899, -13.346], [6.167, 6.757, -13.044], [2.061, 4.742, -12.992], [6.039, 10.757, -13.0], [2.011, 0.932, -12.968], [0.463, 10.753, -12.216], [0.083, 3.037, -12.238], [6.242, 8.729, -11.991], [2.525, 2.785, -11.708], [0.414, 6.354, -11.488], [4.308, 5.417, -11.6], [3.858, 11.518, -11.35], [6.688, 0.773, -11.126], [1.678, 8.497, -9.666], [-0.054, 10.596, -9.638], [0.027, 4.477, -9.477], [6.19, 9.083, -9.402], [3.842, 10.122, -9.259], [4.41, 4.5, -9.243], [6.386, 2.881, -9.274], [2.224, 3.198, -9.191], [6.329, 7.475, -7.373], [0.04, 11.788, -7.343], [8.344, 5.887, -7.307], [2.051, 7.383, -7.318], [4.122, 11.758, -7.314], [2.098, 1.494, -7.317], [6.254, 1.386, -7.227], [4.227, 6.043, -7.234], [2.087, 2.952, -5.218], [2.087, 8.855, -5.218], [6.262, 2.952, -5.218], [6.262, 8.855, -5.218], [0.0, 10.331, -5.218], [0.0, 4.428, -5.218], [4.174, 10.331, -5.218], [4.174, 4.428, -5.218], [4.174, 5.904, -3.131], [4.174, 0.0, -3.131], [0.0, 5.904, -3.131], [0.0, 0.0, -3.131], [2.087, 1.476, -3.131], [2.087, 7.38, -3.131], [6.262, 1.476, -3.131], [6.262, 7.38, -3.131], [6.262, 8.855, -1.044], [6.262, 2.952, -1.044], [2.087, 8.855, -1.044], [2.087, 2.952, -1.044], [4.174, 4.428, -1.044], [4.174, 10.331, -1.044], [0.0, 4.428, -1.044], [0.0, 10.331, -1.044], [0.0, 0.0, 1.044], [0.0, 5.904, 1.044], [4.174, 0.0, 1.044], [4.174, 5.904, 1.044], [6.262, 7.38, 1.044], [6.262, 1.476, 1.044], [2.087, 7.38, 1.044], [2.087, 1.476, 1.044], [2.087, 2.952, 3.131], [2.087, 8.855, 3.131], [6.262, 2.952, 3.131], [6.262, 8.855, 3.131], [0.0, 10.331, 3.131], [0.0, 4.428, 3.131], [4.174, 10.331, 3.131], [4.174, 4.428, 3.131], [4.174, 5.904, 5.218], [4.174, 0.0, 5.218], [0.0, 5.904, 5.218], [0.0, 0.0, 5.218], [2.087, 1.476, 5.218], [2.087, 7.38, 5.218], [6.262, 1.476, 5.218], [6.262, 7.38, 5.218], [8.342, 10.276, 7.238], [8.351, 4.377, 7.253], [2.12, 2.949, 7.305], [6.243, 8.825, 7.328], [4.186, 4.438, 7.313], [4.168, 10.307, 7.307], [6.245, 2.915, 7.346], [2.09, 8.814, 7.376], [0.034, 5.915, 9.262], [0.068, 11.769, 9.267], [4.118, 5.933, 9.392], [6.259, 7.342, 9.4], [2.108, 1.467, 9.379], [4.14, 11.724, 9.422], [6.268, 1.399, 9.461], [2.066, 7.438, 9.561], [0.049, 4.451, 11.325], [0.095, 10.264, 11.297], [4.055, 4.37, 11.42], [6.251, 3.092, 11.42], [6.37, 8.754, 11.546], [4.146, 10.143, 11.555], [2.023, 2.782, 11.603], [1.985, 8.596, 12.013], [0.03, 0.352, 12.925], [4.352, 0.47, 12.988], [0.024, 6.278, 13.113], [3.884, 5.688, 13.591], [2.115, 1.557, 13.988], [4.25, 9.116, 14.065], [6.509, 3.359, 14.283], [6.616, 8.142, 14.157], [2.062, 7.429, 14.57], [6.527, 10.399, 14.653], [6.43, 1.146, 14.575], [6.363, 5.492, 14.872], [2.342, 11.342, 15.263], [2.339, 3.396, 15.311], [4.628, 3.4, 15.662], [4.631, 11.191, 15.678], [4.636, 7.303, 15.727], [0.328, 9.163, 15.758], [0.377, 1.429, 15.858], [0.446, 5.429, 15.88], [7.139, 3.362, 16.55], [2.95, 5.377, 16.519], [2.916, 9.285, 16.431], [3.0, 1.418, 16.614], [7.15, 11.277, 16.636], [7.085, 7.304, 16.645], [1.28, 7.35, 17.298], [1.275, 11.252, 17.39], [1.276, 3.381, 17.408], [5.467, 1.426, 17.466], [5.43, 9.267, 17.463], [5.45, 5.3, 17.487], [7.979, 9.295, 18.277], [7.977, 1.442, 18.318], [7.966, 5.343, 18.294], [3.788, 7.336, 18.276], [3.805, 11.234, 18.272], [3.799, 3.406, 18.306], [2.149, 9.284, 19.154], [2.15, 1.409, 19.171], [2.148, 5.365, 19.157], [6.314, 7.32, 19.192], [6.321, 11.252, 19.184], [6.323, 3.385, 19.187], [4.649, 9.288, 20.008], [4.66, 1.417, 20.021], [4.652, 5.361, 20.014], [0.49, 7.32, 19.997], [0.483, 11.262, 20.022], [0.484, 3.394, 20.045], [7.172, 9.282, 20.868], [7.177, 1.411, 20.882], [7.176, 5.365, 20.882], [2.992, 7.315, 20.884], [2.994, 11.259, 20.876], [2.999, 3.389, 20.889], [1.359, 9.291, 21.719], [1.351, 1.42, 21.749], [1.345, 5.352, 21.753], [5.504, 7.315, 21.75], [5.506, 11.254, 21.74], [5.515, 3.383, 21.734], [3.839, 9.284, 22.581], [3.85, 1.414, 22.632], [3.858, 5.356, 22.567], [8.035, 7.329, 22.58], [8.034, 11.261, 22.587], [8.031, 3.384, 22.614], [6.356, 9.29, 23.443], [6.375, 1.403, 23.474], [6.388, 5.365, 23.473], [2.192, 7.314, 23.485], [2.211, 11.257, 23.47], [2.191, 3.382, 23.508]]}}], "notes_on_the_results": {"notes": ["the search could add or remove atoms at the chemical potentials given, as if from a reservoir, and the interface energy includes what that gained; had the two crystals been their only source, with pure elements left over, the same cells would give 1.06 J/m², or less if those elements reacted in turn"]}, "run_times": ["structure search with the learned potential PET-MAD, 2 runs (144 to 194 atoms): 929 to 1,418 s each on 16 vCPUs (AMD EPYC).", "r²SCAN relaxation in our DFT code (194 atoms): 633 s on 16 vCPUs (AMD EPYC).", "r²SCAN single point in our DFT code (194 atoms): 318 s on 60 vCPUs (AMD EPYC)."]}